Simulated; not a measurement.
{"property": "core-level binding energies and their shifts (XPS)", "surface": "bare W(110)", "species": "GaMe3 (trimethylgallium), adsorbed whole. Its Ga is bonded to 3 W of the surface; 2 of its C are each bonded to 1 W of the surface; 2 of its H are each bonded to 1 W of the surface.", "structure_from": "r²SCAN+rVV10 in our DFT code relaxed it, after a search with a learned potential. It's the lowest structure found in which the adsorbate stays whole, but the search also met a lower product of a reaction. In that functional it lies at -2.04 eV from the clean slab and the free adsorbate.", "series": ["Core levels after adsorption of compounds of Ga on bare W(110), changing the ligands", "Core levels after adsorption of the compounds MMe3 on bare W(110), changing the central atom M", "Core levels after adsorption of GaMe3 on the close-packed faces of bare metals, changing the metal", "Core levels after adsorption of GaMe3 on the metals, nitrides and oxides that meet in selective deposition, changing the surface"], "slab": "The slab was cut from the bulk crystal, with 4 atomic layers. The lowest 2 are held at the bulk's places. Here its cell has 64 W, Ga, 3 C and 9 H in all, on 1.13 nm², which makes 0.88 of the added species per nm².", "definition": "A binding energy is the energy that takes one electron out of that atom's core shell, with the other electrons relaxed and the nuclei held, as in the main line of an X-ray photoelectron spectrum (XPS). It counts from the Fermi level. For a shift from a gas, the clean face's work function is added. A shift is this line less the other, so that a positive one is a higher binding energy. Its initial-state part is the change in the depth of the shell's Kohn–Sham level without a hole, and its final-state part is the rest, which is negative where the hole is better screened. Satellites, multiplets and vibrations are left out.", "method": "Plane-wave PAW DFT in VASP 6.6.1, in r²SCAN, RPBE and PBEsol, all on that one structure, with a cutoff of 450 eV, real-space projectors, Gaussian smearing of 0.15 eV, a Γ-centred 3×3 mesh, and the Coulomb kernel cut off across the vacuum. The PAW files are W_sv_GW, Ga_d, C and H. Each energy is the difference of two self-consistent total energies, with and without the hole (ΔSCF). The hole is spherical and has no spin, and the rest of the core is frozen. The runs have no spin. The electron goes to the Fermi level. Our own classical correction, for a charge and its mirror image with the calculated dipole, takes out the repulsion of the hole's periodic images. Charges are Bader's, from critic2, and count the hole's own. They're only a rough guide to a shift, since a hole makes its atom's basin swell, and the border between two atoms of one element moves easily. So a species' gain of Bader electrons overstates what the hole draws from the slab, most of all where its atom is bonded to the surface. A bond here is a distance within about 0.4 Å of the sum of two covalent radii.", "scale": "The calculation gives only differences, so each functional is made to match one measured line of each element, which no shift depends on: Ga 2p3/2 at 1116.4 eV from the Fermi level in gallium (as given by the X-Ray Data Booklet); C 1s at 290.84 eV in CH4 gas (as given by Wang and Chong, 2025); W 4f7/2 at 31.4 eV from the Fermi level in tungsten (as given by the X-Ray Data Booklet).", "known_errors": "Our lab check was on faces of metals, clean and with atoms or small molecules. r²SCAN missed 19 measured shifts of the substrate's own top atoms by 0.07 eV on average, or 20% of their mean size (RPBE by 0.06 eV and PBEsol by 0.06 eV), and by 0.1 at most, and had the right sign in 15 of the 15 of 0.2 eV or more. It missed 34 binding energies by 0.20 eV on average, or 0.05% (RPBE by 0.26 eV and PBEsol by 0.27 eV), and by 0.7 at most. In a change of those from one species or surface to another it missed by 0.29 eV, or 23% of the changes' mean size. That met our own marks. It had no case like this one, with such a species on this sort of substrate, so these values' errors may be larger. The scale of Ga is set in a metallic crystal, and carries over to other materials less well. On such scales r²SCAN's binding energies of gases were off from measurements by -0.1 to +0.1 eV for Sn, -1.2 to -0.3 eV for Ti, -1.1 to -0.3 eV for Cr, +0.3 to +0.4 eV for Fe and +0.2 to +0.9 eV for Co (at most 0.3%), and no other element was tested. A distance between such a line and another element's has that error too, and shifts between like compounds should be surer. On the molecules by which we chose the PAW files, r²SCAN's shifts differed on average from those of all-electron PySCF, whose whole core relaxes, by 0.04 eV for Ga (2%; 4 molecules; 0.29 eV in the final-state part alone), 0.05 eV for C (1%; 10 molecules; 0.03 eV in the final-state part alone) and 0.07 eV for W (1%; 4 molecules; 0.03 eV in the final-state part alone). In tests on Al, Cu or Ru, a line moved by 0.02 eV on average and 0.07 at most with the holes twice as far apart, at the same coverage (6 holes, in PBEsol); by 0.01 eV on average and 0.02 at most with a finer k-mesh (6 holes, in PBEsol); by 0.04 eV on average and 0.14 at most with a cutoff of 600 eV and exact projectors (6 holes, in r²SCAN). At the top of a tall species the holes' distance moved one by 0.11 eV. No thicker slab of a metal was tested. No shift of a surface species from a free molecule was checked against measurements, and such a one also has the error of the face's vacuum level. The lines are for this coverage, and include the field of the species in the other cells. In three PBEsol tests outside metals, a quarter of the coverage moved a line by 0.14 to 0.37 eV, or 14 to 27% of the species' change to the vacuum level. A line also depends on its structure: bonds 0.02 Å shorter moved one molecule's Hf 4f by 0.22 eV.", "substrate": {"about": "Its own lines are of a hole in a supercell of 64 atoms of the bulk crystal, at the slab's calculated lattice. The scales' crystals have lattices of their own, so even a pure metal's line can differ a little from the one that sets its scale.", "binding_energy_eV": {"W 4f7/2": {"r²SCAN": 31.39, "RPBE": 31.39, "PBEsol": 31.39}}, "clean_face's_work_function_eV": {"r²SCAN": 4.92, "RPBE": 4.68, "PBEsol": 4.92}, "work_function_with_the_species_in_r²SCAN_eV": 4.48}, "lines": [{"line": "Ga 2p3/2", "atom": "Ga1", "which_is": "Ga in GaMe3, bonded to 3 C, and to 3 W of the surface", "atoms_like_it_with_itself": 1, "bond_lengths_ang": {"C": [1.98, 2.06, 2.12], "surface W": [2.72, 2.73, 2.75]}, "height_over_the_clean_face's_outermost_heavy_atom_ang": 2.2, "binding_energy_eV": {"r²SCAN": 1116.14, "RPBE": 1116.13, "PBEsol": 1116.11}, "shifts": [{"from": "free GaMe3's Ga bonded to 3 C", "eV": {"r²SCAN": -2.11, "RPBE": -2.19, "PBEsol": -2.05}, "initial-state_part_in_r²SCAN_eV": 0.97, "final-state_part_in_r²SCAN_eV": -3.08}], "in_r²SCAN": {"bader_charge_without_and_with_the_hole_e": [0.8, 0.87], "species'_gain_of_bader_electrons_with_the_hole": 0.83, "correction_for_the_hole's_images_already_included_eV": -0.01}}, {"line": "C 1s", "atom": "C2", "which_is": "C in GaMe3, bonded to 3 H and Ga, and to W of the surface", "atoms_like_it_with_itself": 2, "bond_lengths_ang": {"H": [1.09, 1.09, 1.12], "Ga": [2.06], "surface W": [2.53]}, "height_over_the_clean_face's_outermost_heavy_atom_ang": 2.6, "binding_energy_eV": {"r²SCAN": 283.35, "RPBE": 283.46, "PBEsol": 283.5}, "shifts": [{"from": "free GaMe3's C bonded to 3 H and Ga", "eV": {"r²SCAN": -1.31, "RPBE": -1.42, "PBEsol": -1.25}, "initial-state_part_in_r²SCAN_eV": 1.58, "final-state_part_in_r²SCAN_eV": -2.89}], "in_r²SCAN": {"bader_charge_without_and_with_the_hole_e": [-0.5, -1.27], "species'_gain_of_bader_electrons_with_the_hole": 0.55, "range_of_the_like_atoms'_initial-state_shifts_from_this_one_eV": [0.0, 0.17], "correction_for_the_hole's_images_already_included_eV": -0.03}}, {"line": "C 1s", "atom": "C3", "which_is": "C in GaMe3, bonded to 3 H and Ga", "atoms_like_it_with_itself": 1, "bond_lengths_ang": {"H": [1.09, 1.09, 1.09], "Ga": [1.98]}, "height_over_the_clean_face's_outermost_heavy_atom_ang": 3.6, "binding_energy_eV": {"r²SCAN": 283.3, "RPBE": 283.41, "PBEsol": 283.42}, "shifts": [{"from": "free GaMe3's C bonded to 3 H and Ga", "eV": {"r²SCAN": -1.36, "RPBE": -1.46, "PBEsol": -1.34}, "initial-state_part_in_r²SCAN_eV": 0.95, "final-state_part_in_r²SCAN_eV": -2.31}], "in_r²SCAN": {"bader_charge_without_and_with_the_hole_e": [-0.43, -1.2], "species'_gain_of_bader_electrons_with_the_hole": 0.52, "correction_for_the_hole's_images_already_included_eV": -0.09}}, {"line": "W 4f7/2", "atom": "W4", "which_is": "surface W bonded to H and 10 W, and to C and Ga of the species", "atoms_like_it_with_itself": 2, "bond_lengths_ang": {"H": [2.23], "W": "2.74 to 3.27", "species C": [2.53], "species Ga": [2.72]}, "height_over_the_clean_face's_outermost_heavy_atom_ang": 0.1, "binding_energy_eV": {"r²SCAN": 31.32, "RPBE": 31.32, "PBEsol": 31.33}, "shifts": [{"from": "the substrate's own line", "eV": {"r²SCAN": -0.07, "RPBE": -0.08, "PBEsol": -0.06}, "initial-state_part_in_r²SCAN_eV": 0.1, "final-state_part_in_r²SCAN_eV": -0.17}], "in_r²SCAN": {"bader_charge_without_and_with_the_hole_e": [0.17, -0.42], "range_of_the_like_atoms'_initial-state_shifts_from_this_one_eV": [0.0, 0.06], "correction_for_the_hole's_images_already_included_eV": 0.0}}, {"line": "W 4f7/2", "atom": "W5", "which_is": "surface W bonded to 10 W, and to Ga of the species", "atoms_like_it_with_itself": 1, "bond_lengths_ang": {"W": "2.65 to 3.27", "species Ga": [2.73]}, "height_over_the_clean_face's_outermost_heavy_atom_ang": 0.0, "binding_energy_eV": {"r²SCAN": 31.09, "RPBE": 31.1, "PBEsol": 31.11}, "shifts": [{"from": "the substrate's own line", "eV": {"r²SCAN": -0.31, "RPBE": -0.3, "PBEsol": -0.28}, "initial-state_part_in_r²SCAN_eV": -0.17, "final-state_part_in_r²SCAN_eV": -0.14}], "in_r²SCAN": {"bader_charge_without_and_with_the_hole_e": [-0.04, -0.65], "correction_for_the_hole's_images_already_included_eV": 0.0}}], "agreement_of_the_functionals": {"shifts_whose_sign_they_agree_on": 4, "shifts_whose_sign_they_disagree_on": 0, "other_shifts_within_0.1_eV_of_zero_in_one_or_more": 1, "their_mean_span": "0.10 eV, or 9% of the shifts' mean size"}, "clean_face's_top_atoms'_binding_energies_in_r²SCAN_eV": ["W bonded to 10 W, 0.0 Å deep: 31.16", "W bonded to 14 W, 2.2 Å deep: 31.40"], "structure": {"about": "In Å, with z along the outward normal. The atoms with lines are numbered, and the rest of the species and the slab's nearest atoms follow.", "cell_ang": [[10.951, 0.0, 0.0], [-3.65, 10.325, 0.0], [0.0, 0.0, 22.0]], "atoms": ["Ga1 0.00 0.00 0.00", "C2 -0.54 -1.94 0.44", "C3 1.27 0.61 1.38", "W4 -0.67 -1.63 -2.07", "W5 1.22 1.03 -2.21", "C -1.77 1.12 0.35", "H -2.57 1.63 -0.27", "H -1.36 1.92 0.95", "H -2.34 0.41 0.95", "H -1.37 -1.80 1.13", "H 0.35 -2.30 0.96", "H -0.87 -2.80 -0.19", "H 1.56 1.65 1.22", "H 0.79 0.52 2.35", "H 2.17 0.00 1.36", "W -1.56 1.01 -2.03", "W 2.10 2.29 -4.37", "W 0.25 -0.29 -4.33", "W 6.63 0.98 -2.21", "W 3.93 0.99 -2.19", "W 0.27 -4.20 -2.22", "W 0.27 3.59 -2.20", "W -3.41 -1.62 -2.21", "W -1.56 -2.88 -4.36", "W 1.19 -6.73 -2.22", "W 2.12 -1.59 -2.19", "W -2.48 -4.19 -2.22", "W 3.00 -0.30 -4.35", "W -0.64 2.28 -4.35", "W 3.01 3.57 -2.19", "W 1.17 -2.87 -4.34", "W -2.45 -0.31 -4.33"]}, "run_times": ["the ground state of a slab in VASP, in PBEsol and then RPBE and then r²SCAN (77 atoms): 6,303 s on 16 vCPUs (AMD EPYC).", "a core hole of a slab in VASP, in PBEsol and then RPBE and then r²SCAN, 5 runs (77 atoms): 4,617 to 9,855 s each on 16 vCPUs (AMD EPYC, Intel Xeon)."]}